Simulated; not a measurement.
{"formula": "Al2O3", "space_group": "R-3c", "property": "Seebeck coefficient against doping and temperature", "of": {"carriers": "holes"}, "method": {"name": "Boltzmann equation at a constant relaxation time, on r²SCAN's bands with spin–orbit coupling", "program": "The DFT code and BoltzTraP2 26.3.1", "known_error": "In our only tests with gaps over 1 eV in r²SCAN, on three oxides and TiCoSb, whose gaps reach 2.2 eV, it fell short of all 14 measured coefficients, typically by a third."}, "notes": ["BoltzTraP2 interpolated the bands from 121 k-points that symmetry leaves distinct, and misses further points near the edges by about 1 meV.", "Each mass is that of one parabolic band with as many holes and the same conductivity or Seebeck coefficient.", "The values without an axis are for grains of all orientations side by side.", "While one sign of carrier conducts, the coefficient depends on how the relaxation time changes with energy, and not on its length. The second set of values has scattering in proportion to the density of states, which in doped crystals missed measurements by more, nearly always falling short, and sometimes had the wrong sign.", "Doping only moves the Fermi level in the static crystal's bands, which is crude at 10²¹ per cm³. Phonon drag and polarons are left out, and whether the crystal can be so doped or so heated isn't calculated.", "The remaining notes are on the crystal's structure and ground state.", "The gap in r²SCAN is typically 20 to 30% too narrow, by our tests."], "caution": "Some of these results are doubtful; see the notes after them.", "values": {"net_doping_per_cm3": [1e+18, 1e+19, 1e+20, 1e+21], "seebeck_coefficient_microvolt_per_K": {"300 K": [749, 551, 358, 183], "600 K": [843, 645, 447, 252], "900 K": [887, 688, 490, 293]}, "seebeck_coefficient_with_scattering_by_density_of_states_microvolt_per_K": {"300 K": [626, 430, 245, 131], "600 K": [771, 573, 377, 196], "900 K": [830, 632, 434, 241]}, "seebeck_coefficient_by_axis_microvolt_per_K": {"a": {"300 K": [773, 575, 378, 187], "600 K": [846, 647, 449, 252], "900 K": [887, 689, 491, 293]}, "c": {"300 K": [728, 531, 340, 179], "600 K": [841, 642, 445, 252], "900 K": [886, 688, 490, 293]}}, "conductivity_over_relaxation_time_1e18_per_ohm_m_s": {"300 K": [0.0077, 0.077, 0.76, 7.6], "600 K": [0.0076, 0.076, 0.76, 7.6], "900 K": [0.0071, 0.071, 0.71, 7.1]}, "conductivity_over_relaxation_time_by_axis_1e18_per_ohm_m_s": {"a": {"300 K": [0.0055, 0.055, 0.55, 5.9], "600 K": [0.0059, 0.059, 0.59, 5.9], "900 K": [0.0055, 0.055, 0.55, 5.5]}, "c": {"300 K": [0.012, 0.12, 1.2, 11], "600 K": [0.011, 0.11, 1.1, 11], "900 K": [0.01, 0.1, 1.0, 10]}}, "fermi_level_below_the_valence_band_top_eV": {"300 K": [-0.15, -0.09, -0.03, 0.05], "600 K": [-0.36, -0.24, -0.12, 0.01], "900 K": [-0.6, -0.42, -0.24, -0.06]}, "conductivity_mass_in_electron_masses": {"300 K": [3.6, 3.6, 3.7, 3.7], "600 K": [3.7, 3.7, 3.7, 3.7], "900 K": [4.0, 4.0, 4.0, 4.0]}, "seebeck_mass_in_electron_masses": {"300 K": [7.2, 7.3, 7.5, 8.3], "600 K": [7.5, 7.5, 7.5, 7.4], "900 K": [7.0, 7.0, 7.0, 6.9]}, "highest_power_factor_over_relaxation_time_1e10_W_per_m_K2_s": {"300 K": 25, "600 K": 48, "900 K": 61}, "doping_at_that_power_factor_per_cm3": {"300 K": 1e+21, "600 K": 1e+21, "900 K": 1e+21}, "seebeck_coefficient_at_that_power_factor_microvolt_per_K": {"300 K": 183, "600 K": 252, "900 K": 293}, "gap_of_these_bands_eV": 7.13}, "structure": {"cell": {"a": 4.759, "c": 12.995}, "sites": [["Al", "12c", 0, 0, 0.1481], ["O", "18e", 0.3064, 0, 0.25]], "relaxed_in": "r²SCAN", "starting_structure": "a measured one from the Crystallography Open Database"}, "ground_state": {"method": "r²SCAN", "program": "dft", "energy_above_hull_meV_per_atom": 0, "magnetic_order": "none"}, "notes_on_the_results": {"notes": ["The bands have a gap of 7.13 eV, against a gap of 7.14 eV without spin–orbit coupling.", "Within 0.3 eV of their top, the valence bands have maxima at Γ (one valley), at Γ (one valley, 0.04 eV lower), at Γ (one valley, 0.07 eV lower) and at the zone-boundary point k = (0, 0.5, 1) (3 valleys, 0.26 eV lower). Here k is in the reciprocal axes of the conventional cell. Valleys with a barrier of under 15 meV between them count as one.", "The highest power factor is sought among the dopings of 10¹⁷ to 10²¹ per cm³ that give the coefficient the carriers' own sign, and leave the Fermi level within 0.5 eV of the gap. At 300, 600 and 900 K it is still rising at one of those limits."]}, "run_times": {"this_property": ["r²SCAN+SOC single point with band energies, 2 runs (10 atoms, 100 k-points): 7 s (bands at 68 k-points) and 8 s (bands at 55 k-points) on 16 vCPUs (AMD EPYC).", "r²SCAN+SOC single point with band energies (10 atoms, 100 k-points, bands at 22 k-points): 21 s on 4 vCPUs (AMD EPYC).", "BoltzTraP2, band interpolation and Boltzmann transport (10 atoms, 8 bands, 121 irreducible k-points): 10 s on 4 vCPUs (AMD EPYC).", "BoltzTraP2, band interpolation and search for valleys (10 atoms, 8 bands, 121 irreducible k-points): 5 s on 4 vCPUs (AMD EPYC).", "Together these used 6.4 vCPU-minutes."]}}